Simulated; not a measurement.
{"formula": "AgSbTe2", "space_group": "P4/mmm", "property": "Mössbauer parameters", "of": {"nucleus": "121Sb"}, "method": {"name": "r²SCAN+rVV10", "program": "dft", "known_error": "In our tests its isomer shifts missed 16 measured ones by 0.5 mm/s on average, and its quadrupole couplings missed 83 measured ones of various elements, three of them Sb's, by 10% in the median."}, "notes": ["The parameters are for atoms at rest. Velocities are for the γ ray of 37.13 keV. The coupling is eQVzz, for the ground level's tabulated quadrupole moment Q of −543 mb (Stone, IAEA, INDC(NDS)-0833, 2021).", "The isomer shift is against InSb, from the density at the nucleus by a straight line that is fitted to the measured shifts of 16 sites. In our tests that line put InSb itself at +0.47 mm/s, and not at zero. How well it ranks similar crystals hasn't been tested.", "Spin–orbit coupling is left out, which can move the gradients at and beside Sb and Te. In our tests it moved some heavy elements' by next to nothing, and Bi's in Bi₂Se₃ by over half."], "caution": "Some of these results are doubtful; see the notes after them.", "values": {"sites": {"Sb": {"isomer_shift_mm_per_s": -4.15, "quadrupole_coupling_mm_per_s": 0.43}}}, "structure": {"cell": {"a": 4.294, "c": 6.012}, "sites": [["Ag", "1a", 0, 0, 0], ["Sb", "1d", 0.5, 0.5, 0.5], ["Te", "1b", 0, 0, 0.5], ["Te", "1c", 0.5, 0.5, 0]], "relaxed_in": "r²SCAN+rVV10", "starting_structure": "a calculated one from the Materials Project"}, "ground_state": {"method": "r²SCAN+rVV10", "program": "dft", "energy_above_hull_meV_per_atom": 67, "magnetic_order": "none"}, "notes_on_the_results": {"notes": ["At Sb, a coarser mesh of k-points changes the quadrupole coupling by 0.14 mm/s.", "So its gradient, in 10²¹ V/m², isn't given as a value: Vzz = −0.99 along c (towards a neighbouring Te) and η = 0.", "By Löwdin's projections, Sb's valence shell holds 1.84 s and 2.95 p electrons, of which the p orbital along the axis of Vzz holds 0.98 electrons, and the two across it 0.98 each on average. These counts move charge from anions to cations, so they compare only between sites with like neighbours, and to about 0.03 electron. In our tests an imbalance of under 0.2 electron followed the gradient poorly. In a few test crystals an s electron was worth about −19 mm/s of shift, and a p electron +1.", "The remaining notes are on the crystal's structure and ground state.", "Another structure of this formula, one from the Materials Project in space group R-3m, lies 57 meV per atom below the crystal."]}, "run_times": {"this_property": ["r²SCAN+rVV10 single point with electric field gradients, 2 runs (4 atoms): 5 s (3,528 k-points) and 13 s (8,788 k-points) on 16 vCPUs (AMD EPYC).", "r²SCAN+rVV10 single point (4 atoms, 1,936 k-points): 22 s on 4 vCPUs (AMD EPYC).", "Together these used 6.3 vCPU-minutes."]}}